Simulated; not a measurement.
{"formula": "Li4CdGe2S7", "space_group": "Cc", "property": "spin–orbit splittings at the band edges", "method": {"name": "r²SCAN with spin–orbit coupling", "program": "dft", "known_error": "In our tests on 11 semiconductors with no atom heavier than tellurium, r²SCAN's split-off energies were typically 5% under the measured ones (in Carrier and Wei, arXiv:cond-mat/0403409), while its gaps are usually too narrow, and its spin splittings have had only one test against measurement (Sakano et al., arXiv:1205.3005)."}, "notes": ["The bands, and so the gap, were made self-consistent with spin–orbit coupling, with no atom moved.", "The remaining notes are on the crystal's structure and ground state.", "The gap in r²SCAN is typically 20 to 30% too narrow, by our tests."], "structure": {"cell": {"a": 16.944, "b": 6.794, "c": 10.199, "beta": 93.68}, "sites": [["Li", "4a", 0, 0.1614, 0], ["Li", "4a", 0.0634, 0.3146, 0.3589], ["Li", "4a", 0.2092, 0.3282, 0.0758], ["Li", "4a", 0.3535, 0.3275, 0.777], ["Cd", "4a", 0.2806, 0.1383, 0.4223], ["Ge", "4a", 0.1373, 0.165, 0.7017], ["Ge", "4a", 0.4266, 0.1763, 0.1333], ["S", "4a", 0.0334, 0.33, 0.7856], ["S", "4a", 0.106, 0.1422, 0.1687], ["S", "4a", 0.1706, 0.3323, 0.5272], ["S", "4a", 0.233, 0.2048, 0.8591], ["S", "4a", 0.3279, 0.3265, 0.2246], ["S", "4a", 0.3981, 0.1365, 0.5932], ["S", "4a", 0.4536, 0.3331, 0.9564]], "relaxed_in": "r²SCAN", "starting_structure": "a guess, made by putting other elements into another crystal's structure, and relaxing or resizing it with learned potentials"}, "values": {"r²SCAN_gap_without_the_coupling_eV": 3.09, "r²SCAN_gap_with_the_coupling_eV": 3.09, "valence_top_at": "Γ", "conduction_bottom_at": "Γ", "valence_spin_splitting_meV": 0, "valence_spin_splitting_coefficient_α_eV_Å": "under 0.05", "conduction_spin_splitting_meV": 0, "conduction_spin_splitting_coefficient_α_eV_Å": "under 0.05"}, "measured": ["Measured: band gap 3.6 eV (monoclinic, approximate)."], "ground_state": {"method": "r²SCAN", "program": "dft", "energy_above_hull_meV_per_atom": 0, "magnetic_order": "none"}, "notes_on_the_results": {"notes": ["Without the coupling, neither edge is a threefold level that lies clear of the other bands, so no split-off energy is given.", "Spins at the valence edge: the band's two branches lie within 1 meV of each other. Near Γ they have no splitting that is linear in k, or one with a coefficient under 0.05 eV Å. The fit gives about 0.025, which is too small to be resolved here.", "Spins at the conduction edge: the band's two branches lie within 1 meV of each other. Near Γ they have no splitting that is linear in k, or one with a coefficient under 0.05 eV Å. The fit gives about 0.011, which is too small to be resolved here."]}, "run_times": {"this_property": ["r²SCAN+SOC single point with band energies (28 atoms, 24 k-points, with a search for the band edges over many further k-points): 76 s on 16 vCPUs (AMD EPYC)."]}}